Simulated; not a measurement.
{"material": "monolayer PdSe₂ on In(101)", "family": "contacts to monolayer semiconductors", "design": {"channel": "PdSe2", "contact": "In", "face": null}, "system": "monolayer PdSe₂ on In(101)", "channel": "PdSe₂", "contact": "In", "contact_structure": "body-centred tetragonal", "contact_face": "(101)", "method": "One unstrained sheet on a slab of the contact, relaxed in r²SCAN+rVV10 by our DFT code, with 0.1 eV of Gaussian smearing, from a structure that the learned potential PET-MAD had chosen and relaxed. The free sheet's HSE06 band edges, with spin–orbit shifts from r²SCAN in VASP, are placed by the electrostatic potential at the sheet's innermost atoms. The values are the cells' weighted mean.", "check_against_measurements": {"summary": "Against published spectra of 18 monolayers on clean conductors (such as those of Bruix et al.), hole barriers were 0.20 eV off (root mean square, and 0.64 at worst), and the change from one channel to another 0.13 eV off, while three monolayer transistors' electron barriers (Xing et al. and Liu et al.) were 0.16 to 0.63 eV under the calculated ones. The change from one contact to another is much less sure: in those spectra it was 0.23 eV off, no better than predicting no change (0.20), and in devices, mostly of thicker flakes that were calculated as one sheet, it was 0.34 eV off against 0.42, a gain that rests on one laboratory's series, with only 5 of 14 large calculated changes measured at half their size or more. One more measured contact gave no result, as its relaxation didn't settle. A later comparison, with one spectrum each of MoSSe, WSSe, PtTe₂, phosphorene, arsenene and PbI₂ (such as that of Sakano et al.), was worse: their hole barriers were 0.38 eV off (0.73 for phosphorene), and a change of channel 0.41 eV, against 0.73 for predicting none. Beyond those, only the dichalcogenides of Mo and W, PtSe₂, InSe and GaSe were compared. The other properties, the metallic compounds and most of the other contacts weren't.", "properties": {"electron barrier": {"bar": "missed, with an error of 0.23 eV in a change of contact in spectra, against 0.20 for predicting no change, though it met the bar in devices and, over all the spectra, for a change of channel", "least_change_taken_as_resolved": "0.45 eV"}, "hole barrier": {"bar": "missed, with an error of 0.23 eV in a change of contact in spectra, against 0.20 for predicting no change, though it met the bar in devices and, over all the spectra, for a change of channel", "least_change_taken_as_resolved": "0.45 eV"}}, "failed": {"a barrier's change between two contacts, against spectra": "an error in a change of 0.23 eV, against a bar of 0.40 and 0.20 for predicting no change, though it beat that against devices"}}, "limits": "This is an ideal, clean and static contact to an undoped sheet, unlike a metal that is evaporated straight onto one. The free sheet's edges are moved rigidly, which leaves out the contact's screening of the gap and the mixing of their states. Barriers read from transistors can be far lower. Only pure Fe, Co and Ni have spin, and no charge density wave is looked for. The sheet can shift one thin slab's work function by up to about 0.3 eV.", "caution": "Some of these results are doubtful; see the notes after them.", "definitions": "The electron barrier is the sheet's conduction edge less the Fermi level, and the hole barrier the Fermi level less its valence edge. The spacing is between the two facing planes of atoms. The work of separation parts the two without letting either relax.", "free_sheet": {"structure": "pentagonal", "lattice_A": [5.642, 5.847], "ionisation_energy_eV": 5.971, "electron_affinity_eV": 3.726}, "values": {"electron_barrier_eV": 0.554, "hole_barrier_eV": 1.691, "work_function_of_slab_underside_eV": 3.942, "vacuum_level_change_on_adding_sheet_eV": 0.519, "rigid_work_of_separation_J_per_m2": 0.635, "spacing_between_outer_planes_A": 2.683}, "cells": [{"contact_thickness": "4 planes", "contact_strains": [0.0042, -0.0134], "area_A2": 131.93, "weight": 0.5, "values": {"electron_barrier_eV": 0.541, "hole_barrier_eV": 1.704, "work_function_of_slab_underside_eV": 3.91, "vacuum_level_change_on_adding_sheet_eV": 0.531, "rigid_work_of_separation_J_per_m2": 0.645, "spacing_between_outer_planes_A": 2.686}, "largest_force_eV_per_A": 0.02, "structure_from_learned_potential": {"cell_A": [[0.0, 5.847, 0.0], [-22.566, 0.0, 0.0], [0.0, 0.0, 26.925]], "symbols": ["Se", "Se", "Pd", "Pd", "Se", "Se", "Se", "Se", "Pd", "Pd", "Se", "Se", "Se", "Se", "Pd", "Pd", "Se", "Se", "Se", "Se", "Pd", "Pd", "Se", "Se", "In", "In", "In", "In", "In", "In", "In", "In", "In", "In", "In", "In", "In", "In", "In", "In", "In", "In", "In", "In", "In", "In", "In", "In", "In", "In", "In", "In", "In", "In", "In", "In", "In", "In", "In", "In", "In", "In", "In", "In", "In", "In", "In", "In", "In", "In", "In", "In", "In", "In", "In", "In", "In", "In", "In", "In"], "positions_A": [[-37.729, 4.539, 19.37], [-36.17, 7.467, 19.402], [-35.534, 5.267, 18.57], [-32.743, 8.184, 19.032], [-34.812, 8.857, 17.973], [-33.218, 5.932, 18.183], [-32.273, 4.568, 19.925], [-30.563, 7.493, 19.916], [-30.108, 5.265, 19.014], [-27.327, 8.196, 18.546], [-29.643, 8.86, 18.161], [-28.04, 5.937, 17.942], [-26.696, 4.548, 19.387], [-25.134, 7.474, 19.357], [-24.518, 5.261, 18.559], [-21.565, 8.186, 18.523], [-23.827, 8.86, 17.898], [-22.273, 5.937, 17.901], [-20.93, 4.54, 19.335], [-19.372, 7.463, 19.338], [-18.736, 5.259, 18.528], [-15.781, 8.176, 18.566], [-18.025, 8.855, 17.905], [-16.468, 5.927, 17.909], [0.17, -0.31, 14.975], [-1.634, 2.616, 14.984], [-2.986, -0.265, 15.607], [-4.751, 2.746, 15.486], [-6.4, -0.228, 15.023], [-8.067, 2.705, 15.262], [-9.693, -0.223, 15.273], [-11.383, 2.673, 15.044], [-13.0, -0.213, 15.493], [-14.753, 2.631, 15.625], [-16.11, -0.333, 14.984], [-17.894, 2.596, 14.976], [-19.28, -0.278, 15.543], [-21.012, 2.656, 15.528], [-22.566, 1.716, 12.409], [-1.612, 4.639, 12.409], [-3.224, 1.716, 12.409], [-4.836, 4.639, 12.409], [-6.448, 1.716, 12.409], [-8.059, 4.639, 12.409], [-9.671, 1.716, 12.409], [-11.283, 4.639, 12.409], [-12.895, 1.716, 12.409], [-14.507, 4.639, 12.409], [-16.119, 1.716, 12.409], [-17.731, 4.639, 12.409], [-19.342, 1.716, 12.409], [-20.954, 4.639, 12.409], [0.0, 3.431, 9.728], [-1.612, 0.508, 9.728], [-3.224, 3.431, 9.728], [-4.836, 0.508, 9.728], [-6.448, 3.431, 9.728], [-8.059, 0.508, 9.728], [-9.671, 3.431, 9.728], [-11.283, 0.508, 9.728], [-12.895, 3.431, 9.728], [-14.507, 0.508, 9.728], [-16.119, 3.431, 9.728], [-17.731, 0.508, 9.728], [-19.342, 3.431, 9.728], [-20.954, 0.508, 9.728], [-22.566, 5.147, 7.0], [-1.612, 2.223, 7.0], [-3.224, 5.147, 7.0], [-4.836, 2.223, 7.0], [-6.448, 5.147, 7.0], [-8.059, 2.223, 7.0], [-9.671, 5.147, 7.0], [-11.283, 2.223, 7.0], [-12.895, 5.147, 7.0], [-14.507, 2.223, 7.0], [-16.119, 5.147, 7.0], [-17.731, 2.223, 7.0], [-19.342, 5.147, 7.0], [-20.954, 2.223, 7.0]]}, "structure_after_dft": {"cell_A": [[0.0, 5.847, 0.0], [-22.566, 0.0, 0.0], [0.0, 0.0, 26.925]], "symbols": ["Se", "Se", "Pd", "Pd", "Se", "Se", "Se", "Se", "Pd", "Pd", "Se", "Se", "Se", "Se", "Pd", "Pd", "Se", "Se", "Se", "Se", "Pd", "Pd", "Se", "Se", "In", "In", "In", "In", "In", "In", "In", "In", "In", "In", "In", "In", "In", "In", "In", "In", "In", "In", "In", "In", "In", "In", "In", "In", "In", "In", "In", "In", "In", "In", "In", "In", "In", "In", "In", "In", "In", "In", "In", "In", "In", "In", "In", "In", "In", "In", "In", "In", "In", "In", "In", "In", "In", "In", "In", "In"], "positions_A": [[-37.714, 4.54, 19.37], [-36.188, 7.446, 19.425], [-35.541, 5.282, 18.516], [-32.747, 8.201, 18.966], [-34.846, 8.868, 17.942], [-33.223, 5.96, 18.12], [-32.257, 4.566, 19.866], [-30.58, 7.488, 19.863], [-30.093, 5.278, 18.96], [-27.302, 8.204, 18.509], [-29.62, 8.883, 18.113], [-27.994, 5.944, 17.93], [-26.657, 4.522, 19.422], [-25.132, 7.462, 19.368], [-24.499, 5.275, 18.531], [-21.541, 8.208, 18.491], [-23.818, 8.876, 17.89], [-22.234, 5.949, 17.911], [-20.904, 4.535, 19.388], [-19.377, 7.459, 19.387], [-18.739, 5.285, 18.492], [-15.779, 8.2, 18.53], [-18.045, 8.873, 17.911], [-16.462, 5.954, 17.89], [0.11, -0.394, 15.04], [-1.61, 2.525, 15.043], [-3.046, -0.356, 15.561], [-4.772, 2.672, 15.445], [-6.41, -0.307, 15.099], [-8.05, 2.587, 15.233], [-9.686, -0.337, 15.233], [-11.33, 2.612, 15.098], [-12.959, -0.255, 15.454], [-14.683, 2.564, 15.571], [-16.118, -0.402, 15.042], [-17.836, 2.528, 15.039], [-19.303, -0.345, 15.516], [-20.989, 2.579, 15.512], [-22.566, 1.716, 12.435], [-1.612, 4.639, 12.435], [-3.224, 1.716, 12.435], [-4.836, 4.639, 12.435], [-6.448, 1.716, 12.435], [-8.059, 4.639, 12.435], [-9.671, 1.716, 12.435], [-11.283, 4.639, 12.435], [-12.895, 1.716, 12.435], [-14.507, 4.639, 12.435], [-16.119, 1.716, 12.435], [-17.731, 4.639, 12.435], [-19.342, 1.716, 12.435], [-20.954, 4.639, 12.435], [0.0, 3.431, 9.732], [-1.612, 0.508, 9.732], [-3.224, 3.431, 9.732], [-4.836, 0.508, 9.732], [-6.448, 3.431, 9.732], [-8.059, 0.508, 9.732], [-9.671, 3.431, 9.732], [-11.283, 0.508, 9.732], [-12.895, 3.431, 9.732], [-14.507, 0.508, 9.732], [-16.119, 3.431, 9.732], [-17.731, 0.508, 9.732], [-19.342, 3.431, 9.732], [-20.954, 0.508, 9.732], [-22.566, 5.147, 7.008], [-1.612, 2.223, 7.008], [-3.224, 5.147, 7.008], [-4.836, 2.223, 7.008], [-6.448, 5.147, 7.008], [-8.059, 2.223, 7.008], [-9.671, 5.147, 7.008], [-11.283, 2.223, 7.008], [-12.895, 5.147, 7.008], [-14.507, 2.223, 7.008], [-16.119, 5.147, 7.008], [-17.731, 2.223, 7.008], [-19.342, 5.147, 7.008], [-20.954, 2.223, 7.008]]}}, {"contact_thickness": "5 planes", "contact_strains": [0.0042, -0.0134], "area_A2": 131.93, "weight": 0.5, "values": {"electron_barrier_eV": 0.567, "hole_barrier_eV": 1.678, "work_function_of_slab_underside_eV": 3.975, "vacuum_level_change_on_adding_sheet_eV": 0.507, "rigid_work_of_separation_J_per_m2": 0.625, "spacing_between_outer_planes_A": 2.681}, "largest_force_eV_per_A": 0.019, "structure_from_learned_potential": {"cell_A": [[0.0, 5.847, 0.0], [-22.566, 0.0, 0.0], [0.0, 0.0, 29.653]], "symbols": ["Se", "Se", "Pd", "Pd", "Se", "Se", "Se", "Se", "Pd", "Pd", "Se", "Se", "Se", "Se", "Pd", "Pd", "Se", "Se", "Se", "Se", "Pd", "Pd", "Se", "Se", "In", "In", "In", "In", "In", "In", "In", "In", "In", "In", "In", "In", "In", "In", "In", "In", "In", "In", "In", "In", "In", "In", "In", "In", "In", "In", "In", "In", "In", "In", "In", "In", "In", "In", "In", "In", "In", "In", "In", "In", "In", "In", "In", "In", "In", "In", "In", "In", "In", "In", "In", "In", "In", "In", "In", "In", "In", "In", "In", "In", "In", "In", "In", "In", "In", "In", "In", "In", "In", "In"], "positions_A": [[-37.728, 4.643, 22.079], [-36.17, 7.573, 22.111], [-35.534, 5.374, 21.28], [-32.747, 8.292, 21.758], [-34.809, 8.965, 20.686], [-33.217, 6.04, 20.905], [-32.282, 4.676, 22.653], [-30.57, 7.602, 22.649], [-30.116, 5.373, 21.746], [-27.335, 8.303, 21.27], [-29.651, 8.968, 20.893], [-28.051, 6.046, 20.668], [-26.703, 4.655, 22.107], [-25.141, 7.579, 22.077], [-24.526, 5.366, 21.277], [-21.571, 8.29, 21.234], [-23.835, 8.965, 20.617], [-22.282, 6.042, 20.616], [-20.932, 4.643, 22.043], [-19.377, 7.567, 22.044], [-18.738, 5.363, 21.236], [-15.781, 8.28, 21.276], [-18.025, 8.96, 20.618], [-16.47, 6.031, 20.621], [0.168, -0.236, 17.701], [-1.648, 2.693, 17.712], [-2.993, -0.175, 18.312], [-4.76, 2.841, 18.206], [-6.4, -0.151, 17.758], [-8.073, 2.788, 17.998], [-9.685, -0.139, 18.0], [-11.376, 2.754, 17.775], [-12.993, -0.117, 18.201], [-14.755, 2.715, 18.318], [-16.106, -0.262, 17.709], [-17.906, 2.665, 17.702], [-19.284, -0.198, 18.241], [-21.023, 2.739, 18.232], [-22.566, 1.716, 15.133], [-1.612, 4.639, 15.133], [-3.224, 1.716, 15.133], [-4.836, 4.639, 15.133], [-6.448, 1.716, 15.133], [-8.059, 4.639, 15.133], [-9.671, 1.716, 15.133], [-11.283, 4.639, 15.133], [-12.895, 1.716, 15.133], [-14.507, 4.639, 15.133], [-16.119, 1.716, 15.133], [-17.731, 4.639, 15.133], [-19.342, 1.716, 15.133], [-20.954, 4.639, 15.133], [0.0, 3.431, 12.416], [-1.612, 0.508, 12.416], [-3.224, 3.431, 12.416], [-4.836, 0.508, 12.416], [-6.448, 3.431, 12.416], [-8.059, 0.508, 12.416], [-9.671, 3.431, 12.416], [-11.283, 0.508, 12.416], [-12.895, 3.431, 12.416], [-14.507, 0.508, 12.416], [-16.119, 3.431, 12.416], [-17.731, 0.508, 12.416], [-19.342, 3.431, 12.416], [-20.954, 0.508, 12.416], [-22.566, 5.147, 9.736], [-1.612, 2.223, 9.736], [-3.224, 5.147, 9.736], [-4.836, 2.223, 9.736], [-6.448, 5.147, 9.736], [-8.059, 2.223, 9.736], [-9.671, 5.147, 9.736], [-11.283, 2.223, 9.736], [-12.895, 5.147, 9.736], [-14.507, 2.223, 9.736], [-16.119, 5.147, 9.736], [-17.731, 2.223, 9.736], [-19.342, 5.147, 9.736], [-20.954, 2.223, 9.736], [-22.566, 1.016, 7.0], [-1.612, 3.939, 7.0], [-3.224, 1.016, 7.0], [-4.836, 3.939, 7.0], [-6.448, 1.016, 7.0], [-8.059, 3.939, 7.0], [-9.671, 1.016, 7.0], [-11.283, 3.939, 7.0], [-12.895, 1.016, 7.0], [-14.507, 3.939, 7.0], [-16.119, 1.016, 7.0], [-17.731, 3.939, 7.0], [-19.342, 1.016, 7.0], [-20.954, 3.939, 7.0]]}, "structure_after_dft": {"cell_A": [[0.0, 5.847, 0.0], [-22.566, 0.0, 0.0], [0.0, 0.0, 29.653]], "symbols": ["Se", "Se", "Pd", "Pd", "Se", "Se", "Se", "Se", "Pd", "Pd", "Se", "Se", "Se", "Se", "Pd", "Pd", "Se", "Se", "Se", "Se", "Pd", "Pd", "Se", "Se", "In", "In", "In", "In", "In", "In", "In", "In", "In", "In", "In", "In", "In", "In", "In", "In", "In", "In", "In", "In", "In", "In", "In", "In", "In", "In", "In", "In", "In", "In", "In", "In", "In", "In", "In", "In", "In", "In", "In", "In", "In", "In", "In", "In", "In", "In", "In", "In", "In", "In", "In", "In", "In", "In", "In", "In", "In", "In", "In", "In", "In", "In", "In", "In", "In", "In", "In", "In", "In", "In"], "positions_A": [[-37.712, 4.663, 22.136], [-36.191, 7.577, 22.172], [-35.542, 5.409, 21.27], [-32.747, 8.329, 21.734], [-34.84, 8.998, 20.696], [-33.22, 6.087, 20.89], [-32.263, 4.692, 22.642], [-30.584, 7.616, 22.64], [-30.102, 5.406, 21.729], [-27.31, 8.332, 21.264], [-29.632, 9.01, 20.884], [-28.01, 6.075, 20.688], [-26.662, 4.653, 22.169], [-25.141, 7.585, 22.133], [-24.511, 5.403, 21.27], [-21.545, 8.336, 21.211], [-23.834, 8.999, 20.64], [-22.248, 6.077, 20.632], [-20.91, 4.664, 22.101], [-19.376, 7.588, 22.1], [-18.742, 5.412, 21.212], [-15.775, 8.327, 21.272], [-18.038, 9.001, 20.632], [-16.452, 6.076, 20.64], [0.103, -0.281, 17.774], [-1.633, 2.628, 17.797], [-3.044, -0.235, 18.347], [-4.789, 2.812, 18.185], [-6.427, -0.184, 17.865], [-8.061, 2.738, 18.002], [-9.676, -0.187, 18.003], [-11.314, 2.734, 17.864], [-12.945, -0.115, 18.193], [-14.689, 2.687, 18.351], [-16.1, -0.298, 17.796], [-17.834, 2.639, 17.774], [-19.299, -0.216, 18.248], [-20.997, 2.711, 18.245], [-22.566, 1.716, 15.195], [-1.612, 4.639, 15.195], [-3.224, 1.716, 15.195], [-4.836, 4.639, 15.195], [-6.448, 1.716, 15.195], [-8.059, 4.639, 15.195], [-9.671, 1.716, 15.195], [-11.283, 4.639, 15.195], [-12.895, 1.716, 15.195], [-14.507, 4.639, 15.195], [-16.119, 1.716, 15.195], [-17.731, 4.639, 15.195], [-19.342, 1.716, 15.195], [-20.954, 4.639, 15.195], [0.0, 3.431, 12.42], [-1.612, 0.508, 12.42], [-3.224, 3.431, 12.42], [-4.836, 0.508, 12.42], [-6.448, 3.431, 12.42], [-8.059, 0.508, 12.42], [-9.671, 3.431, 12.42], [-11.283, 0.508, 12.42], [-12.895, 3.431, 12.42], [-14.507, 0.508, 12.42], [-16.119, 3.431, 12.42], [-17.731, 0.508, 12.42], [-19.342, 3.431, 12.42], [-20.954, 0.508, 12.42], [-22.566, 5.147, 9.677], [-1.612, 2.223, 9.677], [-3.224, 5.147, 9.677], [-4.836, 2.223, 9.677], [-6.448, 5.147, 9.677], [-8.059, 2.223, 9.677], [-9.671, 5.147, 9.677], [-11.283, 2.223, 9.677], [-12.895, 5.147, 9.677], [-14.507, 2.223, 9.677], [-16.119, 5.147, 9.677], [-17.731, 2.223, 9.677], [-19.342, 5.147, 9.677], [-20.954, 2.223, 9.677], [-22.566, 1.016, 6.941], [-1.612, 3.939, 6.941], [-3.224, 1.016, 6.941], [-4.836, 3.939, 6.941], [-6.448, 1.016, 6.941], [-8.059, 3.939, 6.941], [-9.671, 1.016, 6.941], [-11.283, 3.939, 6.941], [-12.895, 1.016, 6.941], [-14.507, 3.939, 6.941], [-16.119, 1.016, 6.941], [-17.731, 3.939, 6.941], [-19.342, 1.016, 6.941], [-20.954, 3.939, 6.941]]}}], "notes_on_the_results": {"known_limit": "For monolayer PdSe₂ on In(101), the barriers depend on where in the sheet its HSE06 edges are lined up. If r²SCAN+rVV10's potential is read at the face that is away from the contact, in place of the innermost atoms, the electron barrier is about 0.22 eV higher, and the hole barrier as much lower, which is 10% of the sheet's gap. Which reading is the better is untested here, so that is an uncertainty, and not a correction. Both come from the same runs of our DFT code, and differ because the contact doesn't shift the potential evenly through the sheet."}, "run_times": ["starting structure from the learned potential PET-MAD, 2 runs (80 to 94 atoms): 57 to 66 s each on 16 vCPUs (AMD EPYC).", "r²SCAN+rVV10 relaxation in our DFT code, 2 runs (80 to 94 atoms): 867 to 1,147 s each on 16 vCPUs (AMD EPYC).", "r²SCAN+rVV10 single point in our DFT code, 2 runs (80 to 94 atoms): 198 to 201 s each on 60 vCPUs (AMD EPYC).", "r²SCAN+rVV10 single points on the whole and its two parts in our DFT code, 2 runs (80 to 94 atoms): 777 to 1,142 s each on 16 vCPUs (Intel Xeon)."]}